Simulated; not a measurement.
{"formula": "Sr3GeO", "space_group": "Pnma", "property": "self-trapping of a carrier as a small polaron", "of": {"carrier": "electron"}, "method": {"name": "r²SCAN+rVV10 supercell at one k-point, searched from several distortions in PBEsol, with the carrier's self-interaction avoided by taking its energy from an orbital of the distorted, neutral cell and its forces from a run with a twentieth of it", "program": "VASP 6.6.1, with our DFT code for the permittivities", "known_error": "In 34 cases in oxides and halides, of which only three were free holes, it agreed with measurement on whether a carrier traps itself."}, "notes": ["A starting distortion around a single atom was calculated for Sr, and for no other element."], "caution": "The crystal's structure or ground state is in some doubt; see the notes after the results.", "structure": {"cell": {"a": 7.109, "b": 10.06, "c": 7.109}, "sites": [["Sr", "4c", 0.0073, 0.25, 0.0575], ["Sr", "8d", 0.2234, 0.0298, 0.7231], ["Ge", "4c", 0.4804, 0.25, -0.0045], ["O", "4a", 0, 0, 0]], "relaxed_in": "r²SCAN+rVV10", "starting_structure": "a measured one from the Crystallography Open Database"}, "values": {"trapping_energy_eV": 0.0}, "ground_state": {"method": "r²SCAN+rVV10", "program": "our DFT code", "energy_above_hull_meV_per_atom": 0, "magnetic_order": "none"}, "notes_on_the_results": {"notes": ["The supercell has 60 atoms, and its images lie 10.1 Å apart. In that cell, at one mean-value k-point, away from Γ, VASP relaxed three starting distortions with PBEsol, in which none bound the electron, and then the likeliest of them with r²SCAN+rVV10. In r²SCAN+rVV10, at that k-point, the undistorted cell's lowest empty orbital is 93% on Sr and 7% on Ge, counting only what lies within spheres about the atoms, which would miss much of it if it is s-like.", "No self-trapped electron was found. From the likeliest starting structure it spread too far to count as localised in both functionals, even when the forces that it exerts on the atoms were artificially increased. So the trapping energy is given as 0. A large polaron, wider than the cell, isn't ruled out.", "The remaining notes are on the crystal's structure and ground state.", "At its size, the gap in r²SCAN+rVV10 is typically 20 to 40% too narrow, by our tests, and can be under half the real one."]}, "run_times": {"this_property": ["Our DFT code, r²SCAN single point, 2 runs (20 atoms): 15 s (24 k-points) and 24 s (72 k-points) on 4 vCPUs (AMD EPYC).", "Our DFT code, r²SCAN single point with band energies (20 atoms, 54 k-points, bands at 74 k-points): 22 s on 16 vCPUs (AMD EPYC).", "Our DFT code, r²SCAN single point with band energies (20 atoms, 54 k-points, bands at 5 k-points): 21 s on 4 vCPUs (AMD EPYC).", "Our DFT code, r²SCAN DFPT Γ-point phonons, permittivity and Born charges with their ground state (20 atoms, 72 k-points): 42 min on 16 vCPUs (AMD EPYC).", "Our DFT code, r²SCAN DFPT permittivity and Born charges with their ground state (20 atoms, 294 k-points, further k-points of its own for the field's response): 8.3 min on 16 vCPUs (AMD EPYC)."]}}